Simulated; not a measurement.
{"formula": "Pb2ScPaS6", "space_group": "R3", "property": "effective masses", "method": {"name": "r²SCAN+rVV10 without spin–orbit coupling or phonons, as the bare bands' conductivity masses, averaged over each edge's carriers at 300 K", "program": "The DFT code and BoltzTraP2 26.3.1"}, "notes": ["A carrier's mass is the harmonic mean over directions.", "The distance to the next band is the least at one k-point, among the states within 0.1 eV of the edge.", "A density-of-states mass gives the effective density of states at 300 K, and can lie under the conductivity mass where a band isn't parabolic.", "In reality an actinide's 5f bands are much changed by spin–orbit coupling and by correlation, which are left out, so the figures for any edge that is made of them are only a rough guide.", "Coordinates of k are in the reciprocal axes of the conventional cell.", "The remaining notes are on the crystal's structure and ground state.", "Few compounds of Pa have been made, so a missing competing phase is likelier than usual.", "Without spin–orbit coupling, the gap in r²SCAN+rVV10 of a compound of Pb, Bi or Po can be far wider than the real one, as it is in PbTe and Bi₂Te₃.", "With spin–orbit coupling a gap in r²SCAN+rVV10 is usually too narrow, so it needn't be nearer the real one than the gap without."], "caution": "Some of these results are doubtful; see the notes after them.", "structure": {"cell": {"a": 7.06, "c": 17.6}, "sites": [["Pb", "3a", 0, 0, 0], ["Pb", "3a", 0, 0, 0.4978], ["Sc", "3a", 0, 0, 0.2119], ["Pa", "3a", 0, 0, 0.7106], ["S", "9b", 0.0735, 0.3405, 0.2864], ["S", "9b", 0.079, 0.7311, 0.7887]], "relaxed_in": "r²SCAN+rVV10", "starting_structure": "a calculated one from the Alexandria database"}, "values": {"electron_mass_mₑ": 18, "electron_masses_by_direction_mₑ": {"in the ab plane": 21, "along c": 14}, "electron_density_of_states_mass_mₑ": 14, "effective_density_of_conduction_states_at_300_K_per_cm3": 1.3e+21, "conduction_bottom_at": "zone-boundary point k = (0, 0, 1.5)", "distance_to_the_next_conduction_band_eV": 0.1, "hole_mass_mₑ": 2.1, "hole_masses_by_direction_mₑ": {"in the ab plane": 2.2, "along c": 1.9}, "hole_density_of_states_mass_mₑ": 4.6, "effective_density_of_valence_states_at_300_K_per_cm3": 2.5e+20, "valence_top_at": "near k = (0.2, −0.07, 0.06)", "distance_to_the_next_valence_band_eV": 0.18}, "ground_state": {"method": "r²SCAN+rVV10", "program": "dft", "energy_above_hull_meV_per_atom": 36, "magnetic_order": "none"}, "notes_on_the_results": {"notes": ["HSE06 puts the conduction bottom at zone-boundary point k = (0.5, 0, 0.5), so the electrons' masses may differ from these."], "on_the_method": {"known_error": "We have no test on bands as narrow as its electrons', whose masses depend strongly on the functional, and whose real carriers often hop as small polarons."}}, "run_times": {"this_property": ["r²SCAN+rVV10 single point with band energies, 2 runs (10 atoms, 50 k-points): 8 s (bands at 1 k-point) and 11 s (bands at 40 k-points) on 4 vCPUs.", "r²SCAN+rVV10 single point with band energies, 4 runs (10 atoms, 50 k-points): from 16 s (bands at 285 k-points) to 44 s (bands at 320 k-points) on 16 vCPUs, summing to 1.8 min.", "BoltzTraP2, band interpolation and Boltzmann transport (10 atoms, 9 bands, 547 irreducible k-points): 9 s on 4 vCPUs (AMD EPYC).", "Together these used 31 vCPU-minutes."]}}